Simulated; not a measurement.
{"material": "amorphous Si₅₃Y₃₀La₁₇ oxide", "nominal_atomic_percent": {"La": 6.15, "O": 63.83, "Si": 19.17, "Y": 10.85}, "how_its_cells_were_made": "The learned potential PET-MAD-S 1.6 cooled 6 melts of about 100 atoms (starting temperature 3700 to 4200 K) at 81 to 92 K/ps, with its pressure corrected to DFT's, to 45% of their starting temperature, and then to 300 K in a few ps. VASP, in r²SCAN+rVV10 without spin, then relaxed each glass's atoms and volume at 0 K. Springs kept the hot anions from pairing. So fast a quench leaves more disorder than a real glass has, and the composition may really crystallise or unmix.", "cell": "Number 2 of 6. One cell's values scatter about the glass's.", "atoms_in_the_cell": {"La": 6, "O": 65, "Si": 19, "Y": 12}, "structure": {"method": "A learned potential's quench, last relaxed in r²SCAN+rVV10 by our DFT code.", "cubic_cell_side_angstrom": 11.239, "positions_angstrom": {"La": [[3.56, 1.46, 5.75], [6.47, 3.11, 7.83], [8.97, 7.12, 9.59], [0.14, 6.12, 6.7], [6.57, 8.96, 3.51], [1.44, 1.95, 9.22]], "O": [[4.49, 9.55, 8.55], [4.24, 9.88, 3.43], [8.98, 10.65, 7.69], [4.29, 4.66, 4.21], [9.29, 5.24, 11.23], [7.47, 7.28, 0.7], [6.72, 1.69, 5.89], [0.35, 9.59, 0.94], [5.25, 7.81, 10.74], [10.47, 5.52, 2.42], [1.7, 10.79, 10.07], [4.43, 6.04, 6.53], [2.98, 9.29, 0.81], [0.25, 3.87, 0.59], [0.96, 1.65, 6.62], [0.42, 3.97, 5.34], [4.17, 4.83, 0.65], [1.65, 8.36, 10.12], [9.69, 2.82, 6.84], [6.12, 9.61, 1.24], [7.5, 1.05, 10.9], [4.13, 8.13, 5.22], [5.0, 10.64, 5.76], [9.28, 5.3, 7.59], [10.41, 1.54, 4.77], [4.45, 3.44, 6.55], [10.7, 10.36, 3.45], [4.87, 5.13, 9.25], [7.25, 8.67, 5.59], [7.61, 9.19, 10.27], [10.83, 1.43, 10.74], [2.2, 6.43, 2.39], [9.31, 2.53, 1.31], [2.95, 3.36, 9.94], [7.46, 2.46, 3.33], [2.68, 6.06, 10.26], [9.6, 7.97, 7.29], [7.34, 0.01, 4.09], [2.49, 0.83, 1.31], [1.99, 0.92, 3.98], [0.33, 6.51, 0.23], [4.86, 0.26, 10.39], [8.0, 6.52, 3.12], [0.27, 1.78, 2.17], [6.79, 4.71, 1.51], [6.57, 4.86, 5.88], [8.54, 3.36, 9.13], [2.05, 6.39, 5.32], [0.03, 3.8, 8.61], [5.43, 1.66, 1.16], [5.56, 6.93, 2.43], [10.23, 9.25, 9.46], [9.22, 10.53, 1.42], [7.07, 6.97, 8.24], [0.24, 6.57, 8.92], [3.36, 0.57, 8.11], [5.93, 2.84, 10.13], [6.05, 0.58, 8.16], [2.75, 7.64, 7.51], [0.23, 9.83, 7.12], [2.51, 10.14, 5.72], [9.92, 8.1, 2.42], [5.02, 1.65, 3.85], [9.93, 6.66, 4.79], [2.62, 3.08, 2.67]], "Si": [[10.42, 9.61, 2.06], [3.91, 9.73, 5.0], [10.69, 5.28, 0.79], [6.56, 8.57, 0.08], [1.22, 6.78, 10.13], [10.83, 2.38, 0.8], [1.89, 1.64, 2.53], [1.66, 9.64, 11.2], [6.59, 1.51, 4.28], [9.74, 3.81, 8.14], [10.05, 9.44, 7.84], [4.72, 11.14, 8.76], [6.92, 6.25, 1.88], [3.74, 4.68, 10.32], [3.26, 7.08, 6.09], [4.97, 4.73, 5.68], [9.65, 6.7, 3.22], [5.93, 1.42, 10.88], [11.02, 2.58, 5.89]], "Y": [[0.51, 11.02, 5.2], [4.27, 10.94, 1.52], [3.69, 7.08, 1.17], [1.88, 4.91, 3.67], [4.99, 7.21, 8.66], [7.87, 3.48, 11.24], [7.13, 10.75, 6.49], [9.19, 1.09, 3.01], [4.92, 3.49, 2.33], [7.93, 6.7, 6.26], [2.22, 9.68, 8.15], [9.09, 10.9, 10.45]]}}, "density": {"method": "The volume that VASP's r²SCAN+rVV10 gave after the learned potential's quench.", "known_error": "It was 4% from the measured density (root mean square) in 45 oxide glasses and dense films.", "g_per_cm3": 4.06}, "thermal_conductivity": {"method": "Calculated by the harmonic theory of Allen and Feldman, in r²SCAN+rVV10 without spin, by our plane-wave PAW DFT code. That relaxed the cell's atoms again at its volume, to 0.003 eV/Å, and found its force constants by perturbation theory, at 500 eV and Γ. They were interpolated to 4×4×4 wavevectors, with the long-ranged forces of the Born charges. A mode's diffusivity sums its couplings to the others by the heat flux, and we gave that sum's delta function a Gaussian's standard deviation of 1.2 meV, which is four spacings of the lower half of the modes. The modes have Bose–Einstein statistics, and the structure is frozen at every temperature. Anharmonicity, the long free paths of sound waves, any electrons' heat and a film's interfaces are left out.", "known_error": "It usually reads low, and it failed its check on films. For about 55 bulk oxide glasses at room temperature, it gave a median 0.8 of the measured value, and 0.65 to 1.1 for eight in ten. About a quarter of those were measured as diffusivities, which we multiplied by our own heat capacities. For 19 oxide and nitride films the median was 0.8 too, but that range was 0.5 to 1.6, and it predicted the changes between one laboratory's films no better than assuming none. In–Zn and In–Ga–Zn oxides read 0.45 to 0.75, and no oxide of Hf or Zr could be checked. Other temperatures are nearly unchecked, and the cold values can be much lower still, as Si₃N₄'s was at 100 K.", "at_300_k_w_per_m_k": 0.676, "along_x_y_and_z_at_300_k_w_per_m_k": [0.661, 0.665, 0.701], "by_temperature_w_per_m_k": {"100 K": 0.391, "150 K": 0.506, "200 K": 0.582, "250 K": 0.636, "300 K": 0.676, "400 K": 0.73, "500 K": 0.764, "600 K": 0.786}}, "dielectric_response": {"method": "Perturbation theory in r²SCAN+rVV10 by our DFT code, on a shifted 2×2×2 mesh, with the ions' part from the harmonic modes at Γ. One soft mode can dominate that part in a cell.", "known_error": "These weren't themselves checked against measurements. In 356 oxide cells both constants were a median 2% above those of a method in VASP, whose static constant erred by about 25% against measured oxides. That one was 1.6 to 1.8 times too high for five of nine films with much La or Zr, and only 0.4 to 0.6 of the four highest measured constants, those of Nb₂O₅, SrTa₂O₆, LaLuO₃ and a bismuth borate.", "electronic_dielectric_constant": 3.07, "static_dielectric_constant": 11.6, "mean_born_charges_e": {"La": 3.97, "O": -2.0, "Si": 3.24, "Y": 3.7}}, "run_times": ["r²SCAN+rVV10 relaxation, perturbation theory with a field and Allen–Feldman sums in our DFT code (102 atoms): 577 s on 16 vCPUs (AMD EPYC)."]}